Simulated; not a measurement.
{"formula": "SrCoCl4", "space_group": "I4_1/a", "property": "altermagnetism and spin splitting", "method": {"name": "r²SCAN+U+rVV10 (U = 2.3 eV on Co)", "program": "dft", "known_error": "Its classing of a given order agreed with a second analysis for all 137 antiferromagnets in our tests, so it is as sure as the calculated order and structure."}, "notes": ["In the calculated order, spins are opposed in all of the Co–Co pairs at 4.81 Å and in none at 6.49 Å. The real crystal's pattern can be another.", "The remaining notes are on the crystal's structure and ground state.", "In our tests on five chlorides and bromides, the gap in r²SCAN with a U was up to 1.5 eV too narrow.", "r²SCAN+U+rVV10 can choose the wrong magnetic order, or give one to a crystal that really has none."], "values": {"is_altermagnet": false, "largest_spin_moment_within_a_sphere_μB": 2.62}, "structure": {"origin_choice": 2, "cell": {"a": 6.491, "c": 14.219}, "sites": [["Sr", "4a", 0, 0.25, 0.125], ["Co", "4b", 0, 0.25, 0.625], ["Cl", "16f", 0.16, 0.0075, 0.2921]], "relaxed_in": "r²SCAN+U+rVV10 (U = 2.3 eV on Co)", "starting_structure": "a calculated one, made by putting other elements into a structure from the Materials Project or the Crystallography Open Database and relaxing it with the learned potential PET-OMat"}, "ground_state": {"method": "r²SCAN+U+rVV10", "program": "dft", "energy_above_hull_meV_per_atom": 24, "magnetic_order": "antiferromagnetic"}, "notes_on_the_results": {"notes": ["It isn't an altermagnet, since an inversion takes one spin's atoms to the other's, which makes the two spins' bands the same at every k-point. None of the orders that were searched is one."]}}